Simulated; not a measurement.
{"title": "HI breaking the Si–Si back bond of (*Si)₂(*SiI)SiI, on Si(100)-(2×1), with one I on each dimer atom", "sort": "cleavage of a back bond", "process": "chemical etching, by neutral molecules or atoms in a vacuum, with no ions, light or solvent", "equation": "(*Si)₂(*SiI)SiI + HI(g) → (*Si)(*SiI)SiI₂ + *SiH", "notation": "A star marks an atom that is bound to the rest of the solid, a dot a dangling bond, and (g) one molecule or atom in the gas.", "surface": "Si(100)-(2×1), with one I on each dimer atom. It was made from the H-ended face, with I in place of each H.", "molecules": ["HI, hydrogen iodide"], "series": [{"series": "A molecule breaks one of a surface atom's bonds (the proton's relay: none; the surface: Si(100)-(2×1), with one I on each dimer atom; the site: 1; the bond: to *Si (a back bond); the atom's end groups: I; the atom's bonds to the solid: 3)", "what_changes": "the etchant", "here": "HI"}, {"series": "A molecule breaks one of a surface atom's bonds (the etchant: HI; the proton's relay: none; the surface: Si(100)-(2×1), with one I on each dimer atom; the site: 1; the atom's end groups: I; the atom's bonds to the solid: 3; the kind of bond: one to the solid)", "what_changes": "the bond", "here": "to *Si (a back bond)"}, {"series": "A molecule breaks one of a surface atom's bonds (the etchant: HI; the proton's relay: none; the atom's end groups: I; the atom's bonds to the solid: 3; the kind of bond: one to the solid)", "what_changes": "the surface and its site, and where an atom has unlike bonds the one that breaks", "here": "Si(100)-(2×1), with one I on each dimer atom; site 1; (*Si)₂(*SiI)SiI; bond to *Si (a back bond)"}, {"series": "A molecule breaks one of a surface atom's bonds (the etchant: HX; the proton's relay: none; the surface: Si(100)-(2×1), with one X on each dimer atom; the site: 1; the bond: to *Si (a back bond); the atom's end groups: X; the atom's bonds to the solid: 3)", "what_changes": "the halogen X", "here": "I"}], "method": {"slab": "The slab was cut from the bulk crystal, with 7 atomic layers and an H-capped back. The lowest 2 layers and their H are held. For this record DFT relaxed all but the 32 held atoms of the slab's 80 (Si₅₆H₁₆I₈), in a periodic cell of 10.87 by 10.87 Å at 90° (1.18 nm²) that is 27.5 Å high. The cell's sides and the held atoms' places were set beforehand, with our DFT code, another plane-wave PAW code.", "dft": "Plane-wave PAW DFT in VASP 6.6.1, with a cutoff of 500 eV, a 2×2 mesh of k-points shifted from Γ by 0.5 and 0.5 of a step, Gaussian smearing of 0.01 eV and a dipole correction. Each gas is one molecule in a box, at the same cutoff. The PAW datasets are VASP's H_GW, I and Si, whose projectors are applied in real space on slabs. Structures were converged on r²SCAN+rVV10's own forces, to 0.03 eV/Å unless a doubt says otherwise, by our optimiser, in which a learned potential only chooses the next point. Each energy is then a single point from a fresh start, with its total moment held at a whole number. Where a closed shell on a slab had orbitals that polarise easily, or a narrow gap, a start with opposed moments was tried too, and a triplet if that won, if the gap was narrow or, in r²SCAN+rVV10, if one atom had filled and empty levels close together. A molecule with a small gap was tried at other total moments. Other methods began from r²SCAN+rVV10's moments, and on a slab kept an open shell's total. The lowest state is given, and that search can miss a lower one. The values in HSE06-D3(BJ), rev-vdW-DF2 and RPBE are such single points on r²SCAN+rVV10's structures, and not those methods' own minima or saddles. RPBE has no dispersion term, so can put a state that dispersion binds, as it does a large adsorbed molecule, far too high. Short launches in RPBE start each run, seed its spins, and print the charges of r²SCAN+rVV10's orbitals, which they then hold still. Their energies and forces, of which VASP can warn, aren't used. HSE06's exact exchange is on VASP's coarser grid (PRECFOCK = Fast), which by an estimate puts about 1% of such cases off by 0.02 to 0.05 eV, or over 10% of a small value.", "search": "Paths were searched with the potential PET-MAD (PET-MAD-S 1.6, learned from r²SCAN without spin), with D3(BJ) added. From 2 choices of reacting atoms it relaxed 112 poses with the bonds half made, tried to climb from 17 of them to saddles, and drove the bonds from 10 other starts, and found 6 paths, repeats included. 3 of the lowest paths were then tried in DFT. The record gives one that runs downhill from the gas if there is one, and otherwise the lowest, preferring those without side reactions. Each saddle has a negative curvature in DFT, and was followed down on both sides. A lower path, or another reaction altogether, may exist. Any barrier between the gas and the path's start wasn't searched for in DFT. Beside those counts, a second search from 36 new starts, with another learned potential, offered DFT one further path. The path that is given came from it. The lowest product was also sought by a second search, from new starts.", "clusters": "A value “on a cluster” is the slab's in HSE06-D3(BJ), plus the named method's less HSE06-D3(BJ)'s on H16I2Si9, which is cut from each structure around the reacting atoms, with H on its 15 cut bonds. A gas is its own cluster. Those runs are PySCF's, all-electron and scalar-relativistic (X2C), with density fitting and no counterpoise correction. The functionals are in x2c-TZVPPall with added diffuse functions, and the VV10 and rVV10 terms are evaluated on densities that were converged without them. Whatever the cluster leaves out, such as most of a molecule's binding by dispersion, stays the hybrid's. As a test of the cut, the change from r²SCAN+rVV10 to HSE06-D3(BJ) in the barrier differs by 0.28 eV between cluster and slab, or 9% of that value. In six steps of deposition, ωB97M-V's values on a cluster lay a mean 0.07 eV (6%) from its values on the whole slab in our DFT code, mostly binding more, and 0.19 eV (25%) for one adsorption.", "zero_point_terms": "They are harmonic, from the vibrations of 10 atoms at and around the reacting bonds, with all the others held. DFT's are from central differences of 0.03 Å, which soften the turning of an X–H, so that a free H₂'s or HF's reads up to about 200i cm⁻¹. "}, "known_errors": ["Where 17 saddles from the same search were set against experiments, mostly for small molecules on silicon and metals, r²SCAN+rVV10's energy from the gas was off by 0.38 eV on average (70% of their mean size), and too low in 16. Against seven measured activation energies of eliminations from silanes, halodisilanes and germanes in the gas, r²SCAN+rVV10 with zero-point terms was off by 0.18 eV on average (8%), and missed our mark on the changes between like reactions (0.28 eV off, or about 100% of their mean size). On those molecules ωB97M-V (7%) and CCSD(T) (5%) met our marks. The highest step of one atom's removal didn't predict the measured activation energies of eight whole etches of Si and SiO₂, and missed our mark. Three of those, all by halogens or their atoms, had a stage for which no path to a stable product was found, and the other five were off by 0.8 eV on average (about 80%). These checks, and any counts of repeated searches, are from calculations in our DFT code, another code. The quickest 26 of 28 steps that were searched afresh in both codes had the same sort of outcome, though in one a search found only a part of the path. Their r²SCAN+rVV10 barriers and other energies differed by a mean 0.018 eV (under 2%), and by at most 0.05 eV but for two reaction energies (0.13 and 0.28 eV), whose searches probably found different products. The other 2 weren't compared.", "In a random 44 steps with a whole barrier, a harder search from another seed moved that by a mean 0.04 eV (3%), and lowered no highest saddle by over 0.05 eV, but in two it found only a barrier 0.3 or 0.5 eV (5 or 48%) higher. Of eight with a partial or stray path, it lowered one by 1.05 eV (75% of those barriers' mean). Of 11 with no barrier, it gave a saddle in one. ", "Energies are electronic ones, extrapolated to no smearing, with no zero-point, thermal or entropy terms and no spin–orbit coupling. They hold for this slab and coverage, and the slab's size wasn't varied for this case."], "doubts": ["This face is ideally flat, whereas an etched wafer is rougher.", "Some of these results are doubtful; see the notes after them."], "reacting_bonds": {"mechanism_searched": "The reacting Si atom gains I, and the Si atom from which it parts gains H.", "site_and_mechanism": "directly", "bonds_to_form": ["Si49–I81", "Si41–H82"], "bonds_to_break": ["I81–H82", "Si49–Si41"]}, "outcome": "One saddle was found on the path.", "values": [{"quantity": "barrier", "definition": "The energy of the saddle less that of the path's start.", "eV": {"r²SCAN+rVV10": 3.03, "HSE06-D3(BJ)": 2.8, "rev-vdW-DF2": 2.62, "RPBE": 3.57, "ωB97M-V on a cluster": 3.04}, "agreement": "The slab's 3 methods with dispersion span 0.41 eV, or 14% of r²SCAN+rVV10's value.", "zero_point_term_to_add_eV": {"r²SCAN+rVV10": -0.03}}, {"quantity": "saddle's energy from the gas", "definition": "The energy of the saddle less that of the reactants apart. It's negative where the saddle lies below the gas's level.", "eV": {"r²SCAN+rVV10": 2.8, "HSE06-D3(BJ)": 2.5, "rev-vdW-DF2": 2.38, "RPBE": 3.6, "ωB97M-V on a cluster": 2.8}, "agreement": "The slab's 3 methods with dispersion agree on the sign, and span 0.42 eV, or 15% of r²SCAN+rVV10's value. RPBE, without dispersion, has the same sign as r²SCAN+rVV10.", "zero_point_term_to_add_eV": {"r²SCAN+rVV10": -0.02}}, {"quantity": "reverse barrier", "definition": "The energy of the saddle less that of the path's end.", "eV": {"r²SCAN+rVV10": 1.37, "HSE06-D3(BJ)": 1.42, "rev-vdW-DF2": 1.24, "RPBE": 1.25, "ωB97M-V on a cluster": 1.72}, "agreement": "The slab's 3 methods with dispersion span 0.18 eV, or 13% of r²SCAN+rVV10's value.", "zero_point_term_to_add_eV": {"r²SCAN+rVV10": -0.09}}, {"quantity": "largest rise", "definition": "Each method's own largest rise from one state to a later one, between the reactants and the products, among the states that it calculated. In r²SCAN+rVV10 it's from the path's start to the saddle.", "eV": {"r²SCAN+rVV10": 3.03, "HSE06-D3(BJ)": 2.8, "rev-vdW-DF2": 2.62, "RPBE": 3.6, "ωB97M-V on a cluster": 3.04}, "agreement": "The slab's 3 methods with dispersion span 0.41 eV, or 14% of r²SCAN+rVV10's value.", "zero_point_term_to_add_eV": {"r²SCAN+rVV10": -0.03}}, {"quantity": "adsorption energy", "definition": "The energy of the path's start less that of the reactants apart. It's negative where the gas binds, before it reacts. Only places near the reacting sites were searched.", "eV": {"r²SCAN+rVV10": -0.23, "HSE06-D3(BJ)": -0.3, "rev-vdW-DF2": -0.24, "RPBE": 0.03, "ωB97M-V on a cluster": -0.24}, "agreement": "The slab's 3 methods with dispersion agree on the sign, and span 0.07 eV, or 30% of r²SCAN+rVV10's value.", "zero_point_term_to_add_eV": {"r²SCAN+rVV10": 0.02}}, {"quantity": "reaction energy", "definition": "The energy of the path's end less that of the reactants apart. It's negative where the step releases energy. The product is the minimum in which this path ends, and may not be the lowest.", "eV": {"r²SCAN+rVV10": 1.43, "HSE06-D3(BJ)": 1.08, "rev-vdW-DF2": 1.14, "RPBE": 2.35, "ωB97M-V on a cluster": 1.08}, "agreement": "The slab's 3 methods with dispersion agree on the sign, and span 0.35 eV, or 24% of r²SCAN+rVV10's value. RPBE, without dispersion, has the same sign as r²SCAN+rVV10.", "zero_point_term_to_add_eV": {"r²SCAN+rVV10": 0.07}}], "rate_constants": {"about": "log₁₀ of rates in s⁻¹ over one saddle at one site, by harmonic transition-state theory. Each takes its method's energies, and r²SCAN+rVV10's quantum vibrations of the atoms that the zero-point terms cover, with those under 50 cm⁻¹ raised to that. The spread is that of the methods with dispersion. It isn't the whole error, since tunnelling, other paths, anharmonic motion and the other atoms' entropy are left out. None is given where a barrier is too low for the theory, or from a molecule that the method binds by under 3kT. They haven't been checked against measurements, and aren't rates of growth or etching.", "tables": [{"of": "From the gas over the saddle. It's for a free site and an ideal gas at 1 Torr, and holds while adsorbed molecules mostly desorb again. None is given where they would mostly fill the site.", "rates": [{"celsius": 25, "log10_per_second": {"r²SCAN+rVV10": -45.0, "HSE06-D3(BJ)": -39.9, "rev-vdW-DF2": -37.9, "RPBE": -58.5, "ωB97M-V on a cluster": -45.0}, "spread_in_decades": 7.1}, {"celsius": 250, "log10_per_second": {"r²SCAN+rVV10": -24.7, "HSE06-D3(BJ)": -21.8, "rev-vdW-DF2": -20.6, "RPBE": -32.4, "ωB97M-V on a cluster": -24.6}, "spread_in_decades": 4.1}, {"celsius": 600, "log10_per_second": {"r²SCAN+rVV10": -13.7, "HSE06-D3(BJ)": -12.0, "rev-vdW-DF2": -11.3, "RPBE": -18.3, "ωB97M-V on a cluster": -13.7}, "spread_in_decades": 2.4}]}, {"of": "From the path's start over the saddle. The molecule can desorb instead, so this doesn't rank gases by how readily they react.", "rates": [{"celsius": 25, "log10_per_second": {"r²SCAN+rVV10": -38.8, "HSE06-D3(BJ)": -34.9, "rev-vdW-DF2": -32.0, "RPBE": null, "ωB97M-V on a cluster": -39.0}, "spread_in_decades": 7.0}, {"celsius": 250, "log10_per_second": {"r²SCAN+rVV10": -17.1, "HSE06-D3(BJ)": -14.9, "rev-vdW-DF2": -13.2, "RPBE": null, "ωB97M-V on a cluster": -17.2}, "spread_in_decades": 4.0}, {"celsius": 600, "log10_per_second": {"r²SCAN+rVV10": null, "HSE06-D3(BJ)": -4.3, "rev-vdW-DF2": null, "RPBE": null, "ωB97M-V on a cluster": -5.7}}]}, {"of": "Backwards from the path's end over the saddle.", "rates": [{"celsius": 25, "log10_per_second": {"r²SCAN+rVV10": -8.9, "HSE06-D3(BJ)": -9.8, "rev-vdW-DF2": -6.8, "RPBE": -6.9, "ωB97M-V on a cluster": -14.8}, "spread_in_decades": 8.0}, {"celsius": 250, "log10_per_second": {"r²SCAN+rVV10": 0.6, "HSE06-D3(BJ)": 0.1, "rev-vdW-DF2": 1.8, "RPBE": 1.7, "ωB97M-V on a cluster": -2.8}, "spread_in_decades": 4.6}, {"celsius": 600, "log10_per_second": {"r²SCAN+rVV10": 5.7, "HSE06-D3(BJ)": 5.4, "rev-vdW-DF2": 6.4, "RPBE": 6.3, "ωB97M-V on a cluster": 3.7}, "spread_in_decades": 2.7}]}]}, "notes": ["A separate search over sites and conformers found no product of this equation alone that lies more than 0.05 eV below this path's."], "states": {"about": "All of these are r²SCAN+rVV10's, unless a key names another method. An atom's number is its place in the cell, and a bonded neighbour is any atom within about 1.3 times the sum of the covalent radii, which at a saddle can be a mere contact. Energies count from the surface before the step, with any arriving gas far away. An imaginary wavenumber is from DFT's curvature along a direction that the optimiser's model gave, so its size is roughly a lower limit. Stiff vibrations are the harmonic ones above 1300 cm⁻¹, of the atoms around the reacting bonds alone. A slab's gap and edges are those of the whole thin slab at its k-points, surface states and underside included, so they aren't the material's own. Those points omit Γ, so they can overstate even the slab's gap, and serve only to compare states. Where a molecule has no bound empty level, its LUMO is a state of its box. The dipole is the whole cell's, and is positive where its positive end is on top. Bader's charges are left out where their basins were doubtful, and on a slab with covalent bonds between like atoms, where their signs can mislead. Hirshfeld's are on another scale, and are usually several times smaller. ", "in_order": [{"state": "the surface before the step", "is": "a minimum", "lengths_Å": {"Si49–Si41": 2.33}, "bonded_neighbours_Å": {"Si41": "Si49 2.33, Si37 2.35, Si34 2.37, Si50 2.38", "Si49": "Si48 2.33, Si41 2.33, Si52 2.41, I73 2.45"}, "hirshfeld_charges_e": {"Si41": -0.01, "Si49": 0.04}, "gap_eV": {"r²SCAN+rVV10": 1.4, "HSE06-D3(BJ)": 1.84}, "band_edges_from_the_vacuum_eV": {"r²SCAN+rVV10": {"highest_filled": -5.53, "lowest_empty": -4.13}, "HSE06-D3(BJ)": {"highest_filled": -5.86, "lowest_empty": -4.01}}, "dipole_e_Å": -0.28}, {"state": "the arriving gas", "is": "a molecule of HI", "lengths_Å": {"I81–H82": 1.61}, "stiff_vibrations_per_cm": [2345], "bonded_neighbours_Å": {"I81": "H82 1.61", "H82": "I81 1.61"}, "hirshfeld_charges_e": {"I81": -0.04, "H82": 0.04}, "homo_lumo_gap_eV": {"r²SCAN+rVV10": 5.61, "HSE06-D3(BJ)": 6.2}}, {"state": "the path's start", "is": "a minimum", "energy_eV": -0.23, "lengths_Å": {"Si49–I81": 6.1, "Si41–H82": 5.69, "I81–H82": 1.62, "Si49–Si41": 2.33}, "stiff_vibrations_per_cm": [2203], "bonded_neighbours_Å": {"Si41": "Si49 2.33, Si37 2.35, Si34 2.37, Si50 2.38", "Si49": "Si48 2.33, Si41 2.33, Si52 2.41, I73 2.45", "I81": "H82 1.62", "H82": "I81 1.62"}, "hirshfeld_charges_e": {"Si41": -0.01, "Si49": 0.04, "I81": -0.06, "H82": 0.0}, "gap_eV": {"r²SCAN+rVV10": 1.4, "HSE06-D3(BJ)": 1.85}, "dipole_e_Å": -0.42}, {"state": "the saddle", "is": "a saddle", "energy_eV": 2.8, "lengths_Å": {"Si49–I81": 2.87, "Si41–H82": 1.69, "I81–H82": 2.27, "Si49–Si41": 2.59}, "angles_deg": {"H82–I81–Si49": 37, "Si41–Si49–I81": 92, "I81–H82–Si41": 168, "Si49–Si41–H82": 42}, "imaginary_wavenumber_per_cm": 290, "bonded_neighbours_Å": {"Si41": "H82 1.69, Si37 2.38, Si34 2.39, Si50 2.42, Si49 2.59", "Si49": "H82 1.74, Si48 2.37, Si52 2.46, Si41 2.59, I73 2.55, I81 2.87", "I81": "Si49 2.87", "H82": "Si41 1.69, Si49 1.74"}, "hirshfeld_charges_e": {"Si41": 0.05, "Si49": 0.08, "I81": -0.12, "H82": -0.04}, "gap_eV": {"r²SCAN+rVV10": 1.17, "HSE06-D3(BJ)": 1.59}, "dipole_e_Å": -0.36}, {"state": "the path's end", "is": "a minimum", "energy_eV": 1.43, "lengths_Å": {"Si49–I81": 2.48, "Si41–H82": 1.49, "I81–H82": 4.76, "Si49–Si41": 3.66}, "stiff_vibrations_per_cm": [2115], "bonded_neighbours_Å": {"Si41": "H82 1.49, Si34 2.32, Si37 2.34, Si50 2.36", "Si49": "Si52 2.40, Si48 2.47, I73 2.46, I81 2.48", "I81": "Si49 2.48", "H82": "Si41 1.49"}, "hirshfeld_charges_e": {"Si41": 0.04, "Si49": 0.1, "I81": -0.04, "H82": -0.1}, "gap_eV": {"r²SCAN+rVV10": 1.37, "HSE06-D3(BJ)": 1.84}, "dipole_e_Å": -0.27}]}, "structures": {"about": "Positions in Å of the reacting groups and the atoms that hold them, with the vacuum along +z. The minima and saddles are r²SCAN+rVV10's. The slab is periodic in its plane, so two bonded atoms may be printed a cell apart.", "the path's start": "Si34 2.72 8.15 12.48; Si37 5.43 5.43 12.23; Si41 4.18 6.75 13.71; Si48 1.40 3.98 13.71; Si49 3.17 4.98 14.84; Si50 6.01 7.58 14.99; Si52 4.87 3.29 14.99; I73 2.22 5.90 16.90; I81 4.22 5.78 20.80; H82 3.69 5.64 19.27", "the saddle": "Si34 2.68 8.14 12.52; Si37 5.42 5.41 12.34; Si41 4.20 6.83 13.81; Si48 1.49 3.99 13.62; Si49 3.09 4.88 15.11; Si50 6.10 7.75 14.99; Si52 4.84 3.16 15.02; I73 1.12 6.15 16.10; I81 4.26 5.74 17.59; H82 4.02 6.32 15.41", "the path's end": "Si34 2.72 8.23 12.35; Si37 5.44 5.45 12.24; Si41 4.14 6.88 13.58; Si48 1.47 3.96 13.87; Si49 2.99 4.20 15.80; Si50 5.90 7.75 14.88; Si52 4.95 3.04 15.04; I73 3.59 6.25 17.02; I81 2.33 2.98 17.86; H82 3.20 5.91 14.21"}, "notes_on_the_results": {"doubts": ["The layer is crowded, with a I of the reacting atom 3.76 Å from another atom's, and the energies include that strain or its relief.", "Another proposed path, which might be lower, came to nothing in DFT. It reacted in another way first."]}, "run_times": ["search for the step's paths with the learned potential PET-MAD and D3(BJ) (82 atoms): 2,866 s on 16 vCPUs (AMD EPYC).", "starts for a second search with the learned potential PET-MAD and D3(BJ) (82 atoms): 296 s on 8 vCPUs (AMD EPYC).", "searches for saddles and their ends with a learned potential, and not DFT (82 atoms): 42 s on one shared H100.", "single points on a second search's paths with the learned potential PET-MAD and D3(BJ) (82 atoms): 29 s on 4 vCPUs (AMD EPYC).", "search for the lowest product with the learned potential PET-MAD and D3(BJ) (82 atoms): 138 s on 16 vCPUs (Intel Xeon).", "first guesses at the step's saddles with the learned potential PET-MAD and D3(BJ) (82 atoms): 312 s on 16 vCPUs (AMD EPYC).", "relaxations with a learned potential, and not DFT (82 atoms): 34 s on one shared H100.", "checks of the proposed structures with the learned potential PET-MAD and D3(BJ) (82 atoms): 27 s on 8 vCPUs (AMD EPYC).", "single points of a molecule or a capped cluster in HSE06-D3(BJ), ωB97M-V, r²SCAN+rVV10, in a triple-zeta basis, in PySCF, 4 runs (25 to 27 atoms): 235 to 540 s each on 16 vCPUs (AMD EPYC).", "single points of a molecule or a capped cluster in HSE06-D3(BJ), ωB97M-V, r²SCAN+rVV10, in a triple-zeta basis, in PySCF (2 atoms): 15 s on 8 vCPUs (Intel Xeon)."]}